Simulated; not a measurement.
{"formula": "C4H6AgN3O3S", "space_group": "P-1", "property": "relaxed structure and formation energy", "method": {"name": "r²SCAN+rVV10", "program": "dft", "known_error": "On molecular and organic crystals with hydrogen in our tests, none with a Hubbard U, it put 14 formation energies 0.1 eV per atom below their measured enthalpies, and made volumes 5% too small, on average. Its competing phases and elements may have used any of our builds. Put on one zero, their energies agreed within 0.13 meV per atom in nine of ten, but about one magnetic run in fifty ended in another state."}, "notes": ["The hull is built from a list of measured and predicted phases of these elements, in the same method. Most of those were relaxed by a learned potential and then loosely by DFT, which in a few left the potential's cell as it was.", "In our tests the cohesive energies of 22 transition metals missed by 0.4 eV per atom on average, and a compound carries its elements' errors in proportion.", "The formation energy leaves out zero-point energy, which matters with so much hydrogen.", "An organic compound can lie far above the hull and still keep, since its bonds change only over high barriers.", "The groups are judged by their atoms' distances, and leave out bonds to metals.", "A label such as C1 counts that element's sites, in the structure's order.", "The formation energy is relative to fcc Ag, graphite, O₂ molecules, N₂ molecules, H₂ molecules and orthorhombic S₈.", "Our list of phases has no other structure of this formula, so none was compared.", "r²SCAN+rVV10 puts Cu's and Ag's filled d levels too high, so such a compound's gap is typically 0.6 to 1.1 eV too narrow, and can close."], "values": {"formation_energy_eV_per_atom": -0.128, "energy_above_hull_meV_per_atom": 458, "cohesive_energy_eV_per_atom": 4.24, "band_gap_eV": 2.88, "gap_is_direct": false, "least_direct_gap_eV": 2.92, "density_g_per_cm3": 2.51, "volume_Å3_per_atom": 10.42, "magnetic_order": "none", "covalent_groups_of_non_metals_per_formula_unit": {"C4H6N2S": 1, "NO3": 1}, "dimensions_of_bonding": 1, "is_polar": false, "nearest_neighbours_Å": {"C–H": 1.09, "O–N": 1.25, "C–N": 1.31, "C–S": 1.72, "Ag–N": 2.23}, "neighbours": {"Ag": "2 N at 2.23 and 2.25 Å (129° apart) and 3 O (1 at 2.50, 1 at 2.63 and 1 at 2.70 Å) [3 more N at 3.03 to 3.10 Å]", "C1 and C4": "3 H at 1.09 Å and 1 C at 1.47 to 1.48 Å", "C2 and C3": "1 N at 1.31 Å, 1 C at 1.47 to 1.48 Å (N–C–C 124°) and 1 S at 1.72 Å", "O1, O2 and O3": "1 N at 1.25 to 1.26 Å and 1 Ag at 2.50 to 2.70 Å (N–O–Ag 93 to 111°)", "N1 and N2": "1 C at 1.31 Å, 1 N at 1.37 Å (C–N–N 113 to 114°) and 1 Ag at 2.23 to 2.25 Å", "N3": "3 O (1 at 1.25 and 2 at 1.26 Å)", "H1, H2, H3, H4, H5 and H6": "1 C at 1.09 Å", "S": "2 C at 1.72 Å (89° apart)"}, "shortest_distances_of_other_pairs_Å": {"Ag–Ag": 3.31}, "lowest_mixture_of_other_formulas": [{"formula": "(NH4)2SO4", "space_group": "Pna2_1", "share_of_atoms": 0.417, "formation_energy_eV_per_atom": -0.92, "structure_is_from": "the Materials Project"}, {"formula": "C", "share_of_atoms": 0.201}, {"formula": "NH4HCO3", "space_group": "Pccn", "share_of_atoms": 0.139, "formation_energy_eV_per_atom": -0.965, "structure_is_from": "the Materials Project"}, {"formula": "N2", "space_group": "P4_2/mnm", "share_of_atoms": 0.083, "formation_energy_eV_per_atom": -0.047, "structure_is_from": "the Materials Project"}, {"formula": "Ag2S", "space_group": "P2_1/c", "share_of_atoms": 0.083, "formation_energy_eV_per_atom": -0.107, "structure_is_from": "the Materials Project"}, {"formula": "NH4CH2O2N", "space_group": "Ibam", "share_of_atoms": 0.076, "formation_energy_eV_per_atom": -0.731, "structure_is_from": "the Materials Project"}], "energy_above_that_mixture_meV_per_atom": 458}, "measured": ["Measured at an unlisted temperature: a = 6.903 Å, b = 7.852 Å, c = 8.679 Å, α = 99.34°, β = 97.71° and γ = 115.45° (Liu et al., CrystEngComm, 2013; COD 7210292). The relaxed volume is 8.1% smaller. In the measured cell, the relaxed fractional coordinates put every atom but H within 0.10 Å of its measured place, and every H within 0.26 Å. A measured place of H is often rough, above all where it was found with X-rays, which hardly see H and put it too near the atom that it is bonded to.", "Measured: volume 11.33 Å³/atom (296 K, diffraction)."], "structure": {"cell": {"a": 6.699, "b": 7.77, "c": 8.573, "alpha": 99.92, "beta": 97.25, "gamma": 118.45}, "sites": [["Ag", "2i", 0.0277, 0.019, 0.3134], ["C", "2i", 0.2374, 0.6906, 0.7883], ["C", "2i", 0.2421, 0.7303, 0.626], ["C", "2i", 0.2851, 0.7606, 0.355], ["C", "2i", 0.3314, 0.7564, 0.1913], ["O", "2i", 0.1842, 0.3131, 0.9427], ["O", "2i", 0.2284, 0.0628, 0.9785], ["O", "2i", 0.2738, 0.2917, 0.1888], ["N", "2i", 0.1514, 0.8304, 0.5698], ["N", "2i", 0.1773, 0.8489, 0.4165], ["N", "2i", 0.2295, 0.2234, 0.0364], ["H", "2i", 0.0866, 0.6884, 0.8257], ["H", "2i", 0.2318, 0.5483, 0.7883], ["H", "2i", 0.2309, 0.6015, 0.1117], ["H", "2i", 0.2836, 0.8538, 0.1389], ["H", "2i", 0.3959, 0.8123, 0.8773], ["H", "2i", 0.5156, 0.808, 0.1966], ["S", "2i", 0.366, 0.6495, 0.4881]], "relaxed_in": "r²SCAN+rVV10", "before_relaxation": {"source": "a measured one from the Crystallography Open Database", "space_group": "P-1", "cell": {"a": 6.903, "b": 7.852, "c": 8.679, "alpha": 99.34, "beta": 97.71, "gamma": 115.45}, "sites": [["Ag", "2i", 0.0213, 0.0152, 0.3018], ["C", "2i", 0.2334, 0.6857, 0.7827], ["C", "2i", 0.2383, 0.7302, 0.6235], ["C", "2i", 0.2841, 0.7673, 0.3593], ["C", "2i", 0.3328, 0.7647, 0.1973], ["O", "2i", 0.1853, 0.3172, 0.9489], ["O", "2i", 0.2269, 0.0729, 0.9802], ["O", "2i", 0.2632, 0.288, 0.1875], ["N", "2i", 0.1504, 0.8325, 0.5706], ["N", "2i", 0.1783, 0.8548, 0.418], ["N", "2i", 0.2276, 0.2278, 0.0396], ["H", "2i", 0.1088, 0.6899, 0.8172], ["H", "2i", 0.222, 0.5583, 0.7754], ["H", "2i", 0.2523, 0.6345, 0.1307], ["H", "2i", 0.2896, 0.8491, 0.15], ["H", "2i", 0.3665, 0.7802, 0.8587], ["H", "2i", 0.4879, 0.8087, 0.2066], ["S", "2i", 0.3601, 0.6506, 0.4886]]}}, "notes_on_the_results": {"notes": ["DFT reaches this structure both by itself and after a learned potential has taken the relaxation's first steps. No distortion of lower symmetry was looked for, except any that an order of spins or orbitals brings, so the crystal may be unstable against one.", "Its volume ends 8% smaller than in the measured structure from which it began. The calculation leaves out thermal and zero-point expansion.", "Through its 3 O, Ag shares an edge with 1 N, and a corner with 1 N. Through its 3 O, N3 shares an edge with 1 Ag, and a corner with 1 Ag. That count leaves out C and S.", "The strongest bonds, judged by their lengths, form chains, and the shortest contact between those is O–H at 2.30 Å. Between atoms other than H it is C–O at 3.19 Å.", "The relaxed crystal is itself among the listed phases, and the Materials Project or the COD lists a sample in its space group.", "No moments survive from a start with parallel spins.", "The band gap is indirect, from a point near k = (−0.24, 0.56, 0.28) to the zone-boundary point k = (0.5, −0.5, 0). The least direct gap lies at a point near k = (−0.49, 0.51, 0.23). Here k is in the reciprocal axes of the conventional cell."]}, "run_times": {"relaxation_and_ground_state": ["The learned potential PET-MAD, first guess at the structure, which DFT may not use (36 atoms): 18 s on 4 vCPUs (Intel Xeon).", "r²SCAN+rVV10 single point, 2 runs (36 atoms, 36 k-points, spin-polarised): 9 to 11 s each on 16 vCPUs (AMD EPYC).", "r²SCAN+rVV10 relaxation, 5 runs (36 atoms): from 15 s (36 k-points, 2 steps) to 35 s (36 k-points, 14 steps) on 16 vCPUs (AMD EPYC), summing to 1.9 min.", "r²SCAN+rVV10 single point with band energies, 3 runs (36 atoms, 36 k-points): from 9 s (bands at 15 k-points) to 21 s (bands at 78 k-points) on 16 vCPUs (AMD EPYC), summing to 43 s.", "Together these used 48 vCPU-minutes."]}}